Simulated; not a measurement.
{"formula": "GeS", "space_group": "Pmma", "property": "surface energy and work function", "of": {"face": "(1 0 3)", "termination": "S, with Ge at 1.24 Å, S at 2.13 Å and Ge at 3.37 Å beneath it as cut"}, "method": {"name": "r²SCAN+rVV10 on a slab", "program": "dft", "known_error": "In our r²SCAN tests, work functions were 0.2 eV too low on average and up to 0.7 (37 faces of 16 crystals), and five elements' mean surface energies within 21% of measurement; compounds' are untested."}, "notes": ["The surface stress is rough: in our test on one face of a metal, it went from 0.8 to 1.9 N/m with the mesh and the thickness.", "Layers, chains or molecules can stay where the learned potential left them, with forces under the limit, so the outer atoms' moves are unsure.", "The cut isn't flat, but goes round some atoms.", "The cut breaks 2.0 Ge–Ge (2.47 Å) bonds per nm², for the two new faces together.", "The slab is bare and stoichiometric. A learned potential (PET-OMat) chose its cut and starting positions, from which r²SCAN+rVV10 relaxed it. A reconstruction may have been missed, and no other thickness was tried."], "caution": "The crystal's structure or ground state is in some doubt; see the notes after the results.", "structure": {"cell": {"a": 4.137, "b": 3.41, "c": 7.447}, "sites": [["Ge", "2e", 0.25, 0, 0.0912], ["S", "2f", 0.25, 0.5, 0.2855]], "relaxed_in": "r²SCAN+rVV10", "starting_structure": "a calculated one from the Alexandria database", "slab": {"atoms": 28, "thickness_A": 14.9, "surface_cell": {"a": 3.41, "b": 14.47, "gamma": 90.0}}}, "values": {"surface_energy_J_per_m2": 0.31, "work_function_eV": 5.39, "tensile_surface_stress_averaged_over_directions_N_per_m": 0.0, "outer_atoms_move_out_from_slab_middle_A": {"S": -0.25}}, "measured": ["Measured on GeS (Pnma): work function 5.32 eV (photoemission)."], "ground_state": {"method": "r²SCAN+rVV10", "program": "dft", "energy_above_hull_meV_per_atom": 50, "magnetic_order": "none"}, "notes_on_the_results": {"notes": ["Another cut of this face gives 0.29 J/m².", "The remaining notes are on the crystal's structure and ground state.", "Another structure of this formula, a measured one (COD 2107064) in space group Pnma, lies 30 meV per atom below the crystal.", "The ground state's bands, in r²SCAN+rVV10, touch or overlap only slightly, and that functional can close a real gap."]}, "run_times": {"this_property": ["The learned potential PET-OMat, first guess at the structure, which DFT may not use (4 atoms): 11 s on 4 vCPUs (AMD EPYC).", "The learned potential PET-OMat, screening and relaxations of candidate slabs, 2 runs (at most 128 atoms): 73 s (1 face) and 84 s (12 faces) on 16 vCPUs (Intel Xeon).", "r²SCAN+rVV10 relaxation in a fixed cell, 3 runs (cell with vacuum): from 9 s (8 atoms, 99 k-points, 4 steps) to 69 s (28 atoms, 33 k-points, 7 steps) on 16 vCPUs (Intel Xeon), summing to 2.2 min.", "r²SCAN+rVV10 single point (8 atoms, 224 k-points, cell with vacuum): 34 s on 4 vCPUs (Intel Xeon).", "r²SCAN+rVV10 single point, 4 runs: from 7 s (4 atoms, 1,984 k-points) to 68 s (28 atoms, 64 k-points, cell with vacuum) on 16 vCPUs, summing to 2.6 min.", "r²SCAN+rVV10 single point with band energies (8 atoms, 224 k-points, bands at 44 k-points, cell with vacuum): 11 s on 16 vCPUs (Intel Xeon).", "Together these used 2.1 vCPU-hours.", "These runs were for 3 cuts of its faces together."]}}